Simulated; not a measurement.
{"formula": "La2CoRuO6", "space_group": "P2_1/c", "property": "band gap and magnetic moments under pressure", "method": {"name": "r²SCAN+U (U = 2.3 eV on Co), from cells of slightly less and more volume with the shape and atoms relaxed, at 0 K", "program": "dft", "known_error": "In our tests of r²SCAN on nine mostly stiff crystals without moments, the gap's dE/d ln V was on average 1.0 eV from the measured one and its dE/dP 7 meV per GPa, though a soft crystal's error per GPa can be many times that, and those tests say nothing of a magnet's slopes."}, "notes": ["The remaining notes are on the crystal's structure and ground state.", "r²SCAN+U can choose the wrong magnetic order, or give one to a crystal that really has none."], "caution": "The crystal's structure or ground state is in some doubt; see the notes after the results.", "structure": {"cell": {"a": 5.558, "b": 5.769, "c": 9.57, "beta": 125.3}, "sites": [["La", "4e", 0.2661, 0.0538, 0.7495], ["Co", "2a", 0, 0, 0], ["Ru", "2d", 0.5, 0, 0.5], ["O", "4e", 0.1722, 0.02, 0.259], ["O", "4e", 0.25, 0.7028, 0.044], ["O", "4e", 0.3473, 0.2081, 0.0464]], "relaxed_in": "r²SCAN+U (U = 2.3 eV on Co)", "starting_structure": "a calculated one from the Materials Project"}, "values": {"gap_slope_with_pressure_meV_per_GPa": -11.1, "gap_slope_with_log_volume_eV": 1.83, "least_direct_gap_slope_with_log_volume_eV": 1.85, "log_moment_slope_with_log_volume": 0.14, "hydrostatic_bulk_modulus_GPa": 165}, "ground_state": {"method": "r²SCAN+U", "program": "dft", "energy_above_hull_meV_per_atom": 0, "band_gap_eV": 0.44, "magnetic_order": "antiferromagnetic"}, "notes_on_the_results": {"notes": ["With 2% less and more volume (steps of 0.02 in ln V), and the shape and atoms relaxed, in the same magnetic order, the pressure changes by +3.45 and −3.17 GPa, which is a bulk modulus of 165 GPa. Each 1% of volume changes a by 0.23%, b by 0.48% and c by 0.27%, and the angles too.", "The r²SCAN+U gap changes by −38 meV when squeezed and by +35 meV when stretched, so dE/d ln V is 1.83 eV and dE/dP is −11.1 meV per GPa.", "The least direct gap changes by −39 meV when squeezed and by +35 meV when stretched, so its dE/d ln V is 1.85 eV and its dE/dP is −11.2 meV per GPa.", "The integral of the spin density's size, which is 0.49 μB per atom, changes by −0.29% when squeezed and by +0.28% when stretched, so d ln m/d ln V is 0.14.", "The remaining notes are on the crystal's structure and ground state.", "The crystal has moments on Ru, which has no U, and in our tests on such compounds the gap in r²SCAN+U was typically a third of HSE06's.", "The ground state leaves out spin–orbit coupling, which is strong on Ru, and can change or remove the moments, and with them the order and any gap."]}, "run_times": {"this_property": ["r²SCAN+U relaxation in a fixed cell, 9 runs (20 atoms, 150 k-points, spin-polarised): from 52 s (1 step) to 3.2 min (5 steps) on 16 vCPUs (AMD EPYC), summing to 20 min.", "r²SCAN+U single point with band energies, 3 runs (20 atoms, 150 k-points, bands at 83 k-points, spin-polarised): 52 to 58 s each on 16 vCPUs (AMD EPYC), summing to 2.7 min.", "Together these used 6.0 vCPU-hours."]}}